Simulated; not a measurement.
{"formula": "LiSbPo2", "space_group": "C2/c", "property": "relaxed structure and formation energy", "method": {"name": "r²SCAN+rVV10", "program": "our DFT code", "known_error": "On compounds with a large volume per atom in our tests, it missed measured formation enthalpies by 0.06 eV per atom and volumes by 1.7% on average."}, "notes": ["A learned potential took the relaxation's first steps, and DFT finished it. No distortion of lower symmetry was looked for, except any that an order of spins or orbitals brings, so the crystal may be unstable against one.", "The values with spin–orbit coupling rest on a further run, with no atom moved. All the others leave it out. In our tests on six compounds, our DFT code and VASP differed by 0.01 eV per atom on average in the coupling's effect on the formation energy.", "The hull is built from a list of measured and predicted phases of these elements, in the same method. Most of those were relaxed by a learned potential and then loosely by DFT, which in a few left the potential's cell as it was.", "Without spin–orbit coupling, which lowers free atoms of Tl, Pb, Bi and Po, the cohesive energy is too high.", "The density takes Po's mass number as 209.", "The states at the Fermi level are averaged over about 0.1 eV.", "Nearly all the compounds of Po from which the hull is built are copies of like elements' compounds, so a missing competing phase is likelier than usual.", "Polonium has no stable isotope, so this crystal is radioactive."], "values": {"formation_energy_eV_per_atom": -0.342, "energy_above_hull_meV_per_atom": 45, "cohesive_energy_eV_per_atom": 2.67, "band_gap_eV": 0.0, "states_at_fermi_level_per_eV_per_atom": 0.12, "unenhanced_sommerfeld_coefficient_mJ_per_K2_per_mol_of_atoms": 0.29, "density_g_per_cm3": 7.37, "volume_Å3_per_atom": 30.79, "magnetic_order": "none", "formation_energy_with_spin_orbit_eV_per_atom": -0.29, "band_gap_with_spin_orbit_eV": 0.0, "states_at_fermi_level_with_spin_orbit_per_eV_per_atom": 0.17, "dimensions_of_bonding": 3, "is_polar": false, "nearest_neighbours_Å": {"Sb–Po": 2.97, "Li–Po": 3.09}, "neighbours": {"Li": "6 Po (2 at 3.09, 2 at 3.15 and 2 at 3.17 Å) [octahedron, angles 87 to 93°]", "Sb": "6 Po (2 at 2.97, 2 at 3.17 and 2 at 3.29 Å) [octahedron, uneven bonds, angles 81 to 98°]", "Po": "3 Sb (1 at 2.97, 1 at 3.17 and 1 at 3.29 Å) and 3 Li (1 at 3.09, 1 at 3.15 and 1 at 3.17 Å)"}, "lowest_mixture_of_other_formulas": [{"formula": "Sb8Po9", "space_group": "R-3m", "share_of_atoms": 0.531, "formation_energy_eV_per_atom": -0.033, "structure_is_by_analogy": true}, {"formula": "Li2Po", "space_group": "Fm-3m", "share_of_atoms": 0.375, "formation_energy_eV_per_atom": -0.981, "structure_is_by_analogy": true}, {"formula": "Po", "space_group": "P3_221", "share_of_atoms": 0.094, "formation_energy_eV_per_atom": -0.024, "lies_below_the_elements_reference": true, "structure_is_by_analogy": true}], "energy_above_that_mixture_meV_per_atom": 45}, "structure": {"cell": {"a": 8.724, "b": 8.914, "c": 7.653, "beta": 124.14}, "sites": [["Li", "4e", 0, 0.1166, 0.25], ["Sb", "4e", 0, 0.6498, 0.25], ["Po", "8f", 0.2566, 0.1315, 0.7505]], "relaxed_in": "r²SCAN+rVV10", "before_relaxation": {"source": "a guess, made by putting other elements into another crystal's structure, with its cell estimated from like compounds, by learned potentials and a fit to DFT's volumes", "space_group": "C2/c", "cell": {"a": 8.875, "b": 9.062, "c": 7.75, "beta": 124.69}, "sites": [["Li", "4e", 0, 0.1176, 0.25], ["Sb", "4e", 0, 0.6386, 0.25], ["Po", "8f", 0.2469, 0.1428, 0.7505]]}}, "notes_on_the_results": {"notes": ["The formation energy is relative to bcc Li, rhombohedral Sb and simple cubic Po.", "Another structure of this formula, one built by analogy with a form of NaSbTe₂, in space group R-3m, lies 2 meV per atom below the crystal, which counts as a tie, and its volume is about 2% smaller.", "The relaxed crystal is itself among the listed phases, one built by analogy with a form of LiSbS₂.", "No moments survive from a start with parallel spins.", "It has no gap, as the valence and conduction bands overlap, by at least 0.32 eV.", "With spin–orbit coupling it has no gap, as the valence and conduction bands overlap by at least 0.17 eV. Without it there is none, as they overlap by at least 0.32 eV. The two overlaps come from different k-points, so a change in them needn't all be the coupling's."]}, "run_times": {"relaxation_and_ground_state": ["The learned potential PET-MAD, first guess at the structure, which DFT may not use (8 atoms): 11 s on 4 vCPUs (AMD EPYC).", "Our DFT code, r²SCAN+rVV10 single point, 2 runs (8 atoms): 9 s (128 k-points, light settings) and 24 s (36 k-points, spin-polarised) on 4 vCPUs (AMD EPYC).", "Our DFT code, r²SCAN+rVV10 single point (8 atoms, 128 k-points, spin-polarised, light settings): 10 s on 16 vCPUs (AMD EPYC).", "Our DFT code, r²SCAN+rVV10 relaxation, 2 runs (8 atoms): 2.8 min (384 k-points, 13 steps) and 2.9 min (147 k-points, 21 steps) on 16 vCPUs (Intel Xeon).", "Our DFT code, r²SCAN+rVV10 single point with band energies, 3 runs (8 atoms, 180 k-points): from 7 s (bands at 44 k-points) to 14 s (bands at 40 k-points) on 16 vCPUs, summing to 35 s.", "Our DFT code, r²SCAN+rVV10 single point with density of states (8 atoms, 75 k-points, 600-point k-mesh for the density of states): 9 s on 16 vCPUs (AMD EPYC).", "Our DFT code, r²SCAN+rVV10+SOC single point with density of states (8 atoms, 75 k-points, 600-point k-mesh for the density of states): 2.7 min on 16 vCPUs (Intel Xeon).", "Our DFT code, r²SCAN+rVV10+SOC single point with band energies (8 atoms, 75 k-points, bands at 13 k-points): 57 s on 16 vCPUs (Intel Xeon).", "Together these used 2.8 vCPU-hours."]}}